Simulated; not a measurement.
{"film": "amorphous Sn–Zn oxide (Sn:Zn = 1:2)", "defect": "an oxygen vacancy", "series": "Oxygen vacancies in amorphous Sn–Zn oxide (Sn:Zn = 1:2), from site to site", "method": "Plane-wave PAW DFT in our DFT code, at the one k-point (¼, ¼, ¼) and at the film's own fixed lattice. r²SCAN found the structures, with the middle of a smooth cutoff at 330 eV in the searches and then at 540 eV. HSE06, DD-PBE0 and HISS are single points at those structures, at 510 eV. DD-PBE0 has 1/ε∞ = 0.269 of exact exchange, by the film's calculated ε∞, and HISS is a double range-separated hybrid. An even number of electrons was relaxed without spin, and then tested for a lower magnetic state in r²SCAN, but in the hybrids only at saddles with a narrow gap. \"HSE06, relaxed\" is no single point, but has each structure converged again in HSE06. At each charge DFT relaxed starting structures about the site, and for a full shell that stayed there a learned potential proposed more. The lowest form at the site was taken, which needn't be the lowest in the cell. Where hops were searched, it then settled, step by step, into any lower minimum that it reaches with its electrons kept, either over less than 0.2 eV or, if that minimum is no hop away, by a way no higher than its lowest hop. Values are for the settled form unless they say otherwise. A vacancy lies at that O site of the perfect film which is left over when all O are matched to those by the least movement, so it can move while trapped electrons stay on some of the same metals. An ionised one often settles at another site, and its main level then includes that move. Annealing, which wasn't done, would let an ionised one find lower sites and the glass close up further about it, and so raise its levels. Where no other start held two electrons, some moved metals or an O by 1 to 3 Å to make room for them, and how fast such a form arises is unknown. A formation energy has the Fermi level at the conduction edge, counts O from ½O₂ and H from ½H₂ at rest, and has Kumagai and Oba's correction for a charge's images. A level (q/q′) is the Fermi level at which those charges tie. Levels are counted from the same method's conduction edge in the perfect cell, with its atoms at rest, so a negative one is in the gap and a positive one in the band. That edge is at Γ, from a 2×2×2 mesh. Electrons that spread over more than a quarter of the atoms are the band's, and give no value. Atoms' shares and charges, lengths and harmonic wavenumbers are r²SCAN's. A free energy adds the ideal gas and three modes for each atom that comes or goes, and no other change in the film's vibrations or edges. To see whether the glass itself had relaxed, each full shell's form was undone, with any missing O put back in the best of up to 25 holes. A form one hop away wasn't, and may include such a gain. It's the end of one of the lowest few hops, and others may end lower. A metal counts as bonded to O and to H within 2.6 and 2.35 Å for Sn and 2.5 and 2.25 Å for Zn. A bond to O is broken or made if it passes that by 0.15 Å on both sides. Coordinates are in Å from the O, the vacant site, the H or the middle of two H.", "film's_making": "The film is modelled by 6 cubic and periodic cells of 154 atoms, with no surface and no hydrogen of their own. They're fully oxidised (Sn at +4, Zn at +2), so no cation dopes them, and they have no carriers. A learned potential cooled each from a melt, at 30 K/ps from 1,900 to 700 K, at no pressure. Its cations began mixed at random, and cells so small can't show whether they would separate. 1 more of this film's cells was dropped for beginning to crystallise. r²SCAN relaxed the cells to zero pressure, though a cube keeps a shear stress, mostly of 1 to 2 GPa, and aged them: it put a vacancy (neutral, and +2) or a proton at each O, or a hydride beside each metal atom, relaxed, undid that and relaxed again, and kept forms that were over 0.04 eV lower with no O–O or metal–metal bond. A wider search can still find lower ones. A sputtered or ALD film isn't made so, and its structure may differ.", "known_errors": "A random sample of defects was repeated, across some tens of amorphous oxides of In or Sn with various other cations. At the same structures, 34 r²SCAN levels differed in VASP by 0.03 eV, and 70 formation energies by 0.05 (root mean squares; 2 and 4% of the gap). From each method's conduction edge, 136 levels lay on average 0.53 eV higher in r²SCAN than in the RPA with G₀W₀'s edge, and 0.38 higher in HSE06 (20 and 14% of G₀W₀'s gap). DD-PBE0's and HISS's differed from the RPA's by 2 and 4% of it (root mean squares), though their gaps are 19 and 23% wider. None of those was a one-electron level, or that of a hydroxyl's own search. The following tests are of the same methods in amorphous In–Ga–Zn oxides, and not in this film. At 34 sites r²SCAN's search was repeated with twice the effort and another seed. Of their 60 forms, 49 kept their energy within 0.05 eV. Seven came out lower, by up to 0.4 eV (about 30% of r²SCAN's gap), and four higher, by up to 0.75. Forms in five compositions were relaxed again in cells eight times as large, in r²SCAN at the lower cutoff and with no new search. Some bare vacancies then gave their electrons to the band, and fell by 0.4 to 1.5 eV (30% of r²SCAN's gap or more), so the small cell can hold forms that a film wouldn't. They were all three neutral ones whose filled level lay within 0.3 eV of the conduction edge, three of 13 from there to 0.7, and seven of nine at +1 within 0.6, but none of 13 deeper forms. With electrons kept at the defect, 39 levels moved by 0.05 eV (root mean square; 4% of that gap), and 81 formation energies by 0.06, but 20 others, in which more than five atoms move over 0.5 Å, by 0.18 (15%). Where the ionised vacancy barely stays at its site, how far it settles depends on the search. ", "lab_check": "Nothing that this method gives for defects in this film has been checked against measurements. Against six measured amorphous oxides with Sn or Mg, HSE06's gaps were on average 31% too narrow, and HISS's and DD-PBE0's 12 and 15% off (root mean squares). What follows is of the same method in oxides of In, Ga and Zn alone. We found no measured thermodynamic level or formation energy of this defect in an amorphous film, so those and their trends with composition are unchecked. In crystalline ZnO, each method makes the vacancy deep, with no stable +1 charge, as is observed. Its filled level's depth there was 32% (1.0 eV) less than its absorption peak's energy in HSE06, which misses our bar of 0.8 eV, and 9 to 11% less in DD-PBE0 and HISS. With no bar set, 53 neutral vacancies' filled levels in amorphous InGaZnO₄ were compared with the mean optical depths of states in two sorts of transistor, which were put down to vacancies only by comparison with DFT. On average HSE06's were 17 and 31% too shallow, DD-PBE0's 36 and 13% too deep, and HISS's within 15%. HSE06's gap of amorphous InGaZnO₄ is 21% under measured ones, and DD-PBE0's and HISS's are 8 to 9% over.", "cell": {"atoms": "Sn22 Zn44 O88", "side_Å": 12.32, "film's_density_g/cm³": 5.98}, "site": "cell 4, site 106 (SnZn2), an O that was chosen at random, apart from its cell's others", "that_O_in_the_perfect_film": {"its_metals_(and_how_many_O_each_has)": "Zn at 1.88 Å (4 O), Zn at 1.91 Å (4 O), Sn at 2.02 Å (6 O)", "Bader_charge_e": -1.29, "electron's_potential_energy_over_the_mean_at_O_eV": 0.55, "atoms_within_3.5_Å_xyz": "O 0.00 0.00 0.00; Zn -0.83 -1.68 -0.23; Zn 1.53 0.89 0.71; Sn -0.90 1.51 -0.99; O 0.73 2.47 -0.32; O -2.00 1.96 0.87; O 0.05 -2.20 -1.94; O -2.54 0.52 -1.53; O -1.02 -2.30 1.66; O 3.05 -0.49 0.24; O -0.53 0.28 3.10; O -0.16 1.04 -2.99; O -2.78 -2.02 -0.39"}, "cell's_gap_eV": {"r²SCAN": 1.11, "HSE06": 2.22, "DD-PBE0": 3.1, "HISS": 3.15, "HSE06, relaxed": 2.28}, "calculated_static_permittivity_in_the_correction": 14.5, "charges": [{"charge": "+2", "starting_structures": "23, of which 2 went to another place or bonding", "film's_change": {"furthest_move": "Zn by 1.43 Å", "move_over_0.5_Å": "3 Zn and 3 O", "bonds_broken": "1 Sn–O and 6 Zn–O", "bonds_made": "5 Zn–O"}, "atoms_within_3.5_Å_xyz": "O -1.67 -0.07 -0.87; Zn -0.95 -1.77 -0.34; Sn -0.91 1.67 -1.03; O 0.62 2.20 0.05; Zn 1.01 1.51 1.91; O -0.35 0.38 2.63; O -0.99 -2.19 1.56; O 0.16 -2.14 -1.90; O -2.11 2.02 0.82; O -0.15 1.08 -2.90; O 3.10 -0.62 0.21; Sn 0.16 -1.55 3.11", "formation_energy_eV": {"r²SCAN": 2.2, "HSE06": 2.21, "DD-PBE0": 2.96, "HISS": 3.02, "HSE06, relaxed": 2.29}, "of_which_the_images'_correction_in_r²SCAN_eV": 0.36}, {"charge": "+1", "starting_structures": "2, of which 1 gave electrons to the conduction band", "trapped_electrons": {"of_the_highest_filled_level": "Zn with 3 O has 17% (and gains 0.22 e), Sn with 5 O has 16% (and gains 0.40 e)", "closest_of_those_metals": "Zn–Sn at 3.02 Å, against 3.27 in the perfect film"}, "film's_change": {"furthest_move": "Zn by 1.42 Å", "move_over_0.5_Å": "4 Zn", "bonds_broken": "5 Zn–O", "bonds_made": "5 Zn–O"}, "trapped_electrons'_Kohn–Sham_level_eV": {"r²SCAN": -0.17, "HSE06": -0.66, "DD-PBE0": -1.44, "HISS": -1.21, "HSE06, relaxed": -0.81}, "formation_energy_eV": {"r²SCAN": 2.94, "HSE06": 2.97, "DD-PBE0": 3.4, "HISS": 3.76, "HSE06, relaxed": 3.02}, "of_which_the_images'_correction_in_r²SCAN_eV": 0.1}, {"charge": "0", "starting_structures": "26, of which 7 gave electrons to the conduction band", "trapped_electrons": {"of_the_highest_filled_level": "Zn with 3 O has 18% (and gains 0.37 e), Sn with 5 O has 18% (and gains 0.77 e)", "closest_of_those_metals": "Zn–Sn at 2.62 Å, against 3.27 in the perfect film"}, "film's_change": {"furthest_move": "Zn by 1.43 Å", "move_over_0.5_Å": "5 Zn", "bonds_broken": "6 Zn–O", "bonds_made": "6 Zn–O"}, "atoms_within_3.5_Å_xyz": "Zn -0.87 -1.31 -0.28; Sn -1.00 1.25 -0.81; O 0.61 2.23 0.02; Zn 0.94 1.55 1.87; O -0.37 0.41 2.73; O -0.94 -2.14 1.52; O 0.09 -2.12 -1.87; O -2.08 1.97 0.97; O 3.03 -0.63 0.15; O -0.28 1.09 -2.94; O -2.88 0.80 -1.62; O -2.82 -1.88 -0.43; Sn 0.19 -1.53 3.09", "trapped_electrons'_Kohn–Sham_level_eV": {"r²SCAN": -0.36, "HSE06": -0.99, "DD-PBE0": -1.79, "HISS": -1.56, "HSE06, relaxed": -1.07}, "formation_energy_eV": {"r²SCAN": 2.96, "HSE06": 2.69, "DD-PBE0": 2.73, "HISS": 3.12, "HSE06, relaxed": 2.68}}], "level_(+2/0)_from_the_conduction_edge_eV": {"r²SCAN": 0.38, "HSE06": 0.24, "DD-PBE0": -0.11, "HISS": 0.05, "HSE06, relaxed": 0.2}, "stable_charge_at_the_conduction_edge,_before_any_hop": {"r²SCAN": "+2", "HSE06": "+2", "DD-PBE0": "0", "HISS": "+2", "HSE06, relaxed": "+2"}, "those_methods_agree_on_it": false, "levels_with_every_charge_at_the_chosen_site_eV": {"(+2/+1)": {"r²SCAN": 0.74, "HSE06": 0.76, "DD-PBE0": 0.44, "HISS": 0.74, "HSE06, relaxed": 0.73}, "(+1/0)": {"r²SCAN": 0.02, "HSE06": -0.28, "DD-PBE0": -0.66, "HISS": -0.64, "HSE06, relaxed": -0.34}}, "correlation_energy_U_there,_the_second_electron's_level_less_the_first's_eV": {"r²SCAN": -0.73, "HSE06": -1.05, "DD-PBE0": -1.1, "HISS": -1.38, "HSE06, relaxed": -1.06}, "notes": ["At charge +1, in r²SCAN, the highest filled level lies over the conduction edge or within 0.6 eV of it, so in a larger cell the band may take its electrons.", "At charge 0, the film doesn't go back once the defect is undone, but in r²SCAN stays 0.18 eV over where it began."], "note_on_the_runs": "A run of rough relaxations has up to four, with the time of all and the steps of the longest.", "run_times": ["rough r²SCAN relaxations of a search, in our DFT code, 30 runs (153 to 154 atoms): 124 to 2,080 s each on 4 vCPUs (AMD EPYC, Intel Xeon).", "relaxations with a learned potential, and not DFT, 2 runs (153 atoms): 5 to 6 s each on one shared H100.", "r²SCAN relaxation and single point, in our DFT code, 5 runs (153 to 154 atoms): 128 to 474 s each on 8 vCPUs (AMD EPYC, Intel Xeon).", "single points in HSE06, DD-PBE0, HISS, with the search for lower states, in our DFT code, 4 runs (153 to 154 atoms): 37 to 130 s each on one H100.", "HSE06 relaxation and single point, in our DFT code, 4 runs (153 to 154 atoms): 21 to 53 s each on one H100.", "the molecule O₂ in each method, in our DFT code (2 atoms): 188 s on 8 vCPUs (Intel Xeon).", "r²SCAN force constants by finite differences, in our DFT code (154 atoms): 319 s on 8 vCPUs (Intel Xeon).", "single points in r²SCAN, HSE06, DD-PBE0, HISS, with the search for lower states, in our DFT code (154 atoms): 104 s on one H100.", "single points in HSE06, with the search for lower states, in our DFT code (154 atoms): 38 s on one H100."]}